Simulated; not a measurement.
{"formula": "Ra2ScWO6", "space_group": "R-3m", "property": "Bader charges", "method": {"name": "r²SCAN+U (U = 3 eV on W), with Bader's analysis of the density", "program": "our DFT code", "known_error": "In our tests on over 100 crystals, our DFT code's and VASP's mean charges of an element differed by 0.01 e in the median, and by about 0.3 e at most, in perchlorates, where our DFT code's match a calculation with all the electrons."}, "notes": ["A Bader charge is not an oxidation state: in a salt it's usually smaller, and in an alloy it also counts how the atoms share the space.", "Our own script averages the atoms' charges, and gives any maximum of the density on a bond between two like atoms of a non-metal or metalloid to those atoms.", "The values leave out spin–orbit coupling.", "The remaining notes are on the crystal's structure and ground state.", "Nearly all the compounds of Ra from which the hull is built are copies of like elements' compounds, so a missing competing phase is likelier than usual.", "The gap in r²SCAN+U may be too narrow, but a U on Mo or W can also open a gap in a crystal that is really a metal.", "The magnetic orders were compared without spin–orbit coupling, which is strong on W, and can change which is lowest.", "r²SCAN+U can choose the wrong magnetic order, or give one to a crystal that really has none.", "A U can give moments to a compound with one d electron that really has none, as it does the metal SrVO₃, and VO₂, whose ions really pair.", "With a U, an order of the d orbitals can distort a crystal far more than it really does."], "caution": "The crystal's structure or ground state is in some doubt; see the notes after the results.", "structure": {"cell": {"a": 5.902, "c": 14.219}, "sites": [["Ra", "6c", 0, 0, 0.2513], ["Sc", "3a", 0, 0, 0], ["W", "3b", 0, 0, 0.5], ["O", "18h", 0.1618, 0.8382, 0.579]], "relaxed_in": "r²SCAN+U (U = 3 eV on W)", "starting_structure": "a guess, made by putting other elements into another crystal's structure, with its cell estimated from like compounds, by learned potentials and a fit to DFT's volumes"}, "values": {"mean_charges_e": {"Ra": 1.61, "Sc": 2.09, "W": 2.82, "O": -1.36}, "mean_basin_volumes_Å3": {"Ra": 23.7, "Sc": 8.6, "W": 9.6, "O": 12.9}}, "ground_state": {"method": "r²SCAN+U", "program": "our DFT code", "energy_above_hull_meV_per_atom": 0, "magnetic_order": "antiferromagnetic"}, "notes_on_the_results": {"notes": ["The remaining notes are on the crystal's structure and ground state.", "The crystal's relaxation began in space group Fm-3m with 10 atoms in the primitive cell, and didn't keep that symmetry.", "The lowest calculated mixture of competing phases rests on the fitted energy of W, with which that metal's compounds are usually off by 0.1 eV for each of its atoms, and seldom by over 0.3. Alloys and other metal-rich compounds of W are left out in r²SCAN+U, and one of them might lower the mixture."]}, "run_times": {"this_property": ["Our DFT code, r²SCAN+U single point with Bader charges (20 atoms, 200 k-points, spin-polarised): 81 s on 16 vCPUs (Intel Xeon)."]}}